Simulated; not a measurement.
{"formula": "NiPd6Zn", "space_group": "P4/mmm", "property": "electric field gradients and quadrupole couplings", "method": {"name": "r²SCAN", "program": "our DFT code", "known_error": "In our tests on 74 crystals, none a known magnet or with a U, 83 quadrupole couplings lay typically 10% from the measured ones, but small ones can be far off, and in four salts with nearly degenerate d orbitals Fe's Mössbauer splittings were mostly 1.6 to 3 times too large."}, "notes": ["The gradients are for atoms at rest. Vzz is the tensor's principal value of largest size. A coupling is the size of eQVzz/h, for the isotope's tabulated quadrupole moment Q (Stone, IAEA, INDC(NDS)-0833, 2021). A site's number counts its element's sites in the structure's order.", "The gradient at Ni is less sure than the known error says. In our repeats of gradients over 0.3 × 10²¹ V/m² that passed our other checks, our DFT code's and VASP's sizes differed by over a quarter at 17 of 48 sites of Ni and 12 of 44 of Ir, against 4% of all others.", "The gradients are those of the magnetic state, whose order, uneven filling of the orbitals or slight distortion can give a site a gradient or an asymmetry that the structure's symmetry forbids. Where it makes a site's atoms differ, the largest is given. An NQR line leaves out the hyperfine field of that order, which would split it.", "The remaining notes are on the crystal's structure and ground state.", "r²SCAN can give a metal moments that are too large, or that the real one lacks, and can choose the wrong order."], "caution": "Some of these results are doubtful; see the notes after them.", "structure": {"cell": {"a": 3.859, "c": 7.665}, "sites": [["Ni", "1a", 0, 0, 0], ["Pd", "1c", 0.5, 0.5, 0], ["Pd", "1d", 0.5, 0.5, 0.5], ["Pd", "4i", 0, 0.5, 0.246], ["Zn", "1b", 0, 0, 0.5]], "relaxed_in": "r²SCAN", "starting_structure": "a calculated one from the Alexandria database"}, "values": {"sites": {"Ni": {"Vzz_1e21_V_per_m2": 7.57, "asymmetry": 0.0, "isotope": "61Ni", "quadrupole_coupling_size_MHz": 29.6, "highest_NQR_line_MHz": 14.8}, "Pd1": {"Vzz_1e21_V_per_m2": 0.31, "asymmetry": 0.0, "isotope": "105Pd", "quadrupole_coupling_size_MHz": 4.93, "highest_NQR_line_MHz": 1.48}, "Pd2": {"Vzz_1e21_V_per_m2": -1.8, "asymmetry": 0.0, "isotope": "105Pd", "quadrupole_coupling_size_MHz": 28.8, "highest_NQR_line_MHz": 8.63}, "Pd3": {"Vzz_1e21_V_per_m2": -1.73, "asymmetry": 0.18, "isotope": "105Pd", "quadrupole_coupling_size_MHz": 27.5, "highest_NQR_line_MHz": 8.21}, "Zn": {"Vzz_1e21_V_per_m2": 0.02}}}, "ground_state": {"method": "r²SCAN", "program": "our DFT code", "energy_above_hull_meV_per_atom": 45, "magnetic_order": "ferromagnetic"}, "notes_on_the_results": {"notes": ["At Zn, a coarser mesh of k-points changes the gradient by 35%.", "The gradient at Pd1, Pd2 and Pd3 is what is left of large parts that cancel. In our repeats of gradients over 0.3 × 10²¹ V/m² that passed our other checks, our DFT code's and VASP's sizes differed by over a quarter at 3 of 36 sites of Pd and 12 of 55 of Pt.", "At Ni, Pd1, Pd2 and Pd3, a coarser mesh of k-points may change the gradient by up to a quarter, or by 0.04 × 10²¹ V/m² where it is small.", "At Zn the asymmetry comes out as 0.00, with Vzz along c, and 67Zn's coupling and highest NQR line as 0.047 and 0.014 MHz. Only Vzz is given as a value, and it shows only that the gradient is near zero, since in a metal so small a one may be mostly the k-mesh's noise."]}, "run_times": {"this_property": ["Our DFT code, r²SCAN single point with electric field gradients, 2 runs (8 atoms, spin-polarised): 31 s (1,620 k-points) and 51 s (3,388 k-points) on 16 vCPUs (AMD EPYC)."]}}